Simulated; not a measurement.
{"formula": "C16H16O3", "space_group": "P-1", "property": "Bader charges", "method": {"name": "r²SCAN+rVV10, with Bader's analysis of the density", "program": "our DFT code", "known_error": "In our tests on over 100 crystals, our DFT code's and VASP's mean charges of an element differed by 0.01 e in the median, and by about 0.3 e at most, in perchlorates, where our DFT code's match a calculation with all the electrons."}, "notes": ["Sites are numbered by element in the order of the structure's list, and are given only where an element's atoms differ by 0.05 e or more.", "A Bader charge is not an oxidation state: in a salt it's usually smaller, and in an alloy it also counts how the atoms share the space.", "Our own script averages the atoms' charges, and gives any maximum of the density on a bond between two like atoms of a non-metal or metalloid to those atoms.", "The remaining notes are on the crystal's structure and ground state.", "In a crystal of molecules, the gap in r²SCAN+rVV10 was typically 35 to 45% narrower than by G₀W₀ in our tests."], "values": {"mean_charges_e": {"C": 0.16, "H": 0.06, "O": -1.16}, "charges_of_unlike_sites_e": {"C1": 0.17, "C2": -0.2, "C3": -0.18, "C4": 0.45, "C5": 0.11, "C6": -0.2, "C7": 0.52, "C8": 0.01, "C9": -0.02, "C10": -0.18, "C11": 0.45, "C12": 0.53, "C13": 0.54, "C14": 0.02, "C15": 0.11, "C16": 0.43, "H1": 0.1, "H2": 0.05, "H3": 0.06, "H4": 0.08, "H5": 0.08, "H6": 0.04, "H7": 0.04, "H8": 0.06, "H9": 0.07, "H10": 0.04, "H11": 0.05, "H12": 0.05, "H13": 0.09, "H14": 0.06, "H15": 0.05, "H16": 0.02}, "mean_basin_volumes_Å3": {"C": 9.9, "H": 6.4, "O": 13.4}}, "structure": {"cell": {"a": 7.57, "b": 7.759, "c": 11.144, "alpha": 101.69, "beta": 97.16, "gamma": 95.8}, "sites": [["C", "2i", -0.0271, 0.2291, 0.4393], ["C", "2i", -0.0127, 0.3391, 0.3471], ["C", "2i", 0.0377, 0.4156, 0.2708], ["C", "2i", 0.0871, 0.1418, 0.8172], ["C", "2i", 0.1425, 0.4744, 0.1806], ["C", "2i", 0.1308, 0.133, 0.4375], ["C", "2i", 0.2136, 0.2027, 0.0301], ["C", "2i", 0.2526, 0.324, 0.1443], ["C", "2i", 0.2692, 0.0344, 0.0158], ["C", "2i", 0.2679, 0.0756, 0.4134], ["C", "2i", 0.3367, 0.6881, 1], ["C", "2i", 0.3508, 0.981, 0.1193], ["C", "2i", 0.3581, 0.2736, 0.24], ["C", "2i", 0.3962, 0.1002, 0.2343], ["C", "2i", 0.4299, 0.0417, 0.3564], ["C", "2i", 0.4509, 0.4712, 0.6547], ["H", "2i", -0.0293, 0.3117, 0.5312], ["H", "2i", 0.0139, 0.2112, 0.7557], ["H", "2i", 0.0061, 0.0173, 0.8179], ["H", "2i", 0.0579, 0.4961, 0.0999], ["H", "2i", 0.151, 0.8641, 0.5824], ["H", "2i", 0.2148, 0.1152, 0.7853], ["H", "2i", 0.1921, 0.6774, 0.9709], ["H", "2i", 0.2253, 0.6013, 0.2228], ["H", "2i", 0.2419, 0.9434, 0.9267], ["H", "2i", 0.3292, 0.53, 0.6739], ["H", "2i", 0.3714, 0.5615, 0.0166], ["H", "2i", 0.4085, 0.7261, 0.9283], ["H", "2i", 0.4252, 0.3821, 0.5638], ["H", "2i", 0.4518, 0.9025, 0.341], ["H", "2i", 0.4518, 0.8808, 0.5827], ["H", "2i", 0.4902, 0.3991, 0.7266], ["O", "2i", 0.1182, 0.2579, 0.9366], ["O", "2i", 0.3892, 0.8128, 0.1153], ["O", "2i", 0.4079, 0.3934, 0.3506]], "relaxed_in": "r²SCAN+rVV10", "starting_structure": "a measured one from the Crystallography Open Database"}, "ground_state": {"method": "r²SCAN+rVV10", "program": "our DFT code", "energy_above_hull_meV_per_atom": 347, "magnetic_order": "none"}, "notes_on_the_results": {"notes": ["The basins leave out 5% of the cell, where the density is under 0.001 electrons per bohr³.", "The remaining notes are on the crystal's structure and ground state.", "Its volume ends 7% smaller than in the measured structure from which it began. The calculation leaves out thermal and zero-point expansion."]}, "run_times": {"this_property": ["Our DFT code, r²SCAN+rVV10 single point with Bader charges (70 atoms, 72 k-points): 89 s on 16 vCPUs (AMD EPYC)."]}}